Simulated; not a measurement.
{"formula": "Mg2In2Se5", "space_group": "P-3m1", "property": "effective masses", "method": {"name": "r²SCAN+rVV10 without spin–orbit coupling or phonons, as the bare bands' conductivity masses, averaged over each edge's carriers at 300 K", "program": "The DFT code and BoltzTraP2 26.3.1", "known_error": "In our tests against HSE06 with spin–orbit coupling, r²SCAN's mean masses were 8% off for the electrons of 12 semiconductors and 13% off for the holes of nine, which were mostly too light."}, "notes": ["A carrier's mass is the harmonic mean over directions.", "The distance to the next band is the least at one k-point, among the states within 0.1 eV of the edge.", "Spin–orbit coupling on its heavy atoms can change the masses markedly.", "Spin–orbit coupling splits a degenerate valence top, and can make the holes' density-of-states mass lighter.", "Values are capped at 50 mₑ. A heavier mass is only rough, and the interpolation's noise can make it far too light."], "caution": "The crystal's structure or ground state is in some doubt; see the notes after the results.", "structure": {"cell": {"a": 4.021, "c": 16.431}, "sites": [["Mg", "2d", "1/3", "2/3", 0.0957], ["In", "2d", "1/3", "2/3", 0.6714], ["Se", "1a", 0, 0, 0], ["Se", "2d", "1/3", "2/3", 0.404], ["Se", "2d", "1/3", "2/3", 0.8233]], "relaxed_in": "r²SCAN+rVV10", "starting_structure": "a calculated one, made by putting other elements into a structure from the Materials Project or the Crystallography Open Database and relaxing it with the learned potential PET-OMat"}, "values": {"electron_mass_mₑ": 0.16, "electron_masses_by_direction_mₑ": {"in the ab plane": 0.15, "along c": 0.17}, "electron_density_of_states_mass_mₑ": 0.15, "effective_density_of_conduction_states_at_300_K_per_cm3": 1.4e+18, "conduction_bottom_at": "Γ", "distance_to_the_next_conduction_band_eV": 0.94, "hole_mass_mₑ": 2.0, "hole_masses_by_direction_mₑ": {"in the ab plane": 1.3, "along c": "over 50"}, "hole_density_of_states_mass_mₑ": 5.9, "effective_density_of_valence_states_at_300_K_per_cm3": 3.6e+20, "valence_top_at": "Γ", "distance_to_the_next_valence_band_eV": 0.0}, "ground_state": {"method": "r²SCAN+rVV10", "program": "dft", "energy_above_hull_meV_per_atom": 11, "magnetic_order": "none"}, "notes_on_the_results": {"notes": ["Holes, whose edge lies at Γ: 1.32 mₑ in the ab plane and 250 along c, with a harmonic mean of 1.98. Their density-of-states mass, with all bands and valleys, is 5.87 mₑ. Two bands meet at the edge.", "The remaining notes are on the crystal's structure and ground state.", "At its size, the gap in r²SCAN+rVV10 is typically 20 to 40% too narrow, by our tests, and can be under half the real one."]}, "run_times": {"this_property": ["r²SCAN+rVV10 single point with band energies, 3 runs (9 atoms, 72 k-points): from 10 s (bands at 1 k-point) to 14 s (bands at 31 k-points) on 4 vCPUs (AMD EPYC), summing to 38 s.", "r²SCAN+rVV10 single point with band energies, 4 runs (9 atoms, 72 k-points): from 12 s (bands at 240 k-points) to 14 s (bands at 320 k-points) on 16 vCPUs (AMD EPYC), summing to 53 s.", "BoltzTraP2, band interpolation and Boltzmann transport (9 atoms, 6 bands, 413 irreducible k-points): 28 s on 4 vCPUs (Intel Xeon).", "Together these used 19 vCPU-minutes."]}}